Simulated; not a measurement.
{"formula": "BiNbO4", "space_group": "Cmc2_1", "property": "second-order optical susceptibility", "method": {"name": "r²SCAN perturbation theory to third order, for the electrons at low frequency with the ions held", "program": "The DFT code, with our own scripts for the figures over directions", "known_error": "In our tests on 17 crystals with gaps over 1.5 eV in r²SCAN, a main entry was typically 15% from the one measured with infrared light and at worst 3 times it, in NaNO₂, and small entries were far rougher."}, "notes": ["The response has local fields but no excitons, and keeps r²SCAN's own gap, which is about 2.8 eV on its k-mesh, though a mesh can miss the band edges.", "d is half of χ⁽²⁾, in Voigt's notation with x, y and z along a, b and c. Symmetry, and Kleinman's at low frequency, gives the entries that aren't listed, and all change sign in the inverted crystal.", "A powder's d is Kurtz and Perry's root mean square over orientations, which ignores phase matching. The largest d is a size, without its sign.", "Miller's ratio is the powder's d over the cube of the mean linear susceptibility.", "Where a cation has a lone pair, as Pb, Bi and Sn can, r²SCAN can greatly overstate the polar distortion, as it did in PbTiO₃ and Sn₂P₂S₆.", "The tests that give the known error had no compound of Bi.", "The values leave out spin–orbit coupling.", "The remaining notes are on the crystal's structure and ground state.", "With spin–orbit coupling a gap in r²SCAN is usually too narrow, so it needn't be nearer the real one than the gap without."], "caution": "Some of these results are doubtful; see the notes after them.", "structure": {"cell": {"a": 3.915, "b": 15.106, "c": 5.645}, "sites": [["Bi", "4a", 0, 0.1923, 0], ["Nb", "4a", 0, 0.4177, 0.0444], ["O", "4a", 0, 0.0933, 0.582], ["O", "4a", 0, 0.3009, 0.276], ["O", "4a", 0, 0.3241, 0.806], ["O", "4a", 0, 0.4805, 0.3622]], "relaxed_in": "r²SCAN", "starting_structure": "a calculated one from the Open Quantum Materials Database"}, "values": {"powder_d_pm_per_V": 10.3, "largest_d_with_pump_and_harmonic_polarised_alike_pm_per_V": 18.0, "light_polarised_for_that_d": "along c", "d_pm_per_V": {"d33": 18.0, "d31": 8.91, "d32": -2.27}, "refractive_indices_for_light_polarised": {"along a": 2.519, "along b": 2.366, "along c": 2.402}, "miller_ratio_pm_per_V": 0.087}, "ground_state": {"method": "r²SCAN", "program": "dft", "energy_above_hull_meV_per_atom": 25, "magnetic_order": "none"}, "notes_on_the_results": {"notes": ["The k-points, the basis and the real-space grids leave an error of up to about 9% of the largest entry of χ⁽²⁾. That is the program's own bound, whose part from the k-points was 2 to 25 times the true error in our tests.", "A vibration at Γ is imaginary, at 119i cm⁻¹, so in r²SCAN the crystal would distort, unless zero-point motion or heat holds it. The values are for the structure as it stands.", "The remaining notes are on the crystal's structure and ground state.", "The crystal lies 25 meV per atom above another structure of this formula, a measured one (COD 1532718) in space group Pnna.", "Without spin–orbit coupling, a wide gap in r²SCAN of an oxide of Bi is typically within about 10% of the measured edge of absorption."]}, "run_times": {"this_property": ["r²SCAN DFPT Raman tensors and χ⁽²⁾ with their ground state (12 atoms, 48 k-points, 384-point k-mesh for the field's response in a reduced basis): 8.9 min on 16 vCPUs (AMD EPYC)."]}}